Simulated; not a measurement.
{"formula": "Fe8Ge", "space_group": "I4/mmm", "property": "orbital make-up of the electronic states", "method": {"name": "r²SCAN, with Löwdin's projections of the states", "program": "our DFT code", "known_error": "In our tests on 61 crystals, our DFT code and VASP agreed within 0.05 eV on a centre and 1 point on a share nine times in ten, but another choice of orbitals often changes a share by 10 to 60% of itself, and typically moves a centre by 0.1 eV, or by 0.3 for an early metal's d and 0.7 for a metal's p."}, "notes": ["Our DFT code projects the states on free atoms' orbitals, made orthogonal by Löwdin's method, and our own script averages over energy, so counts and shares are approximate.", "A shell's centre is the mean energy of the middle 80% of its filled states, over all its element's atoms, and its marks are the means around their 10% and 90% points. Its count includes its share of the bonds, so a formally empty shell has one too.", "Energies are from the Fermi level, and states are counted down to −12 eV, or −17 for Ge 4s and Ge 4p. A shell may have gaps between its marks, so its centre is a mean and needn't be a level. Weight in a distant band can pull a mark far out, and the centre too.", "Densities of states are of both spins, and are converged to about 5%, except beside narrow peaks and in dips. Those at the Fermi level are averaged over about 0.1 eV, so beside a steep edge they take in its tail.", "The rest of the states lies in shells that aren't named, such as most elements' outer s, or in no orbital, as between the atoms. Most metals' empty p shells aren't projected on, so their neighbours' counts and shares take in part of that weight.", "The remaining notes are on the crystal's structure and ground state.", "r²SCAN puts the magnetic metals Cr, Fe and Co too low in energy beside many of their compounds, so one that has been made can seem unstable, most of all where that element is among its competing phases.", "r²SCAN can give a metal moments that are too large, or that the real one lacks, and can choose the wrong order."], "structure": {"cell": {"a": 7.402, "c": 3.977}, "sites": [["Fe", "8h", 0.3347, 0.3347, 0], ["Fe", "8i", 0.3325, 0, 0], ["Ge", "2a", 0, 0, 0]], "relaxed_in": "r²SCAN", "starting_structure": "a calculated one from the Alexandria database"}, "values": {"filled_shells": {"Fe 3d": {"electrons_per_atom": 6.8, "centre_eV": -2.62, "lower_mark_eV": -4.7, "upper_mark_eV": -0.8}, "Ge 4s": {"electrons_per_atom": 1.5, "centre_eV": -9.93, "lower_mark_eV": -11.3, "upper_mark_eV": -3.7}, "Ge 4p": {"electrons_per_atom": 3.4, "centre_eV": -4.63, "lower_mark_eV": -6.9, "upper_mark_eV": -1.5}}, "states_at_the_fermi_level_per_eV_per_atom": 0.69, "mean_states_per_eV_per_atom_in_ranges_from_the_fermi_level": {"−1.5 to 0 eV": 0.99, "−0.3 to 0 eV": 0.72, "0 to 0.3 eV": 0.56, "0 to 1.5 eV": 0.68}, "shares_at_the_fermi_level_percent": {"Fe 3d": 82, "Ge 4p": 5, "Ge 4s": 1, "the rest": 12}, "states_at_the_fermi_level_per_eV_per_atom_of_its_element": {"Fe 3d": 0.64, "Ge 4s": 0.059, "Ge 4p": 0.28}}, "ground_state": {"method": "r²SCAN", "program": "our DFT code", "energy_above_hull_meV_per_atom": 87, "magnetic_order": "ferromagnetic"}, "notes_on_the_results": {"notes": ["Within 1.5 eV of the Fermi level the density of states, per eV and atom and averaged over about 0.1 eV, is highest (1.46) at the lower end of that range. Within 1.5 eV of the Fermi level it is lowest (0.47) at +0.60 eV."]}, "run_times": {"this_property": ["Our DFT code, r²SCAN single point with density of states (9 atoms, 10×10×10 k-mesh, 19×19×19 k-mesh for the density of states, spin-polarised): 85 s on 16 vCPUs (AMD EPYC)."]}}